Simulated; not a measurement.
{"formula": "Sc3Hf2In3", "space_group": "Immm", "property": "plasma frequency and Fermi velocity", "method": {"name": "r²SCAN", "program": "The DFT code and BoltzTraP2 26.3.1", "known_error": "In our tests on 28 metals, its plasma frequencies missed the measured ones by 13% in the median and were mostly too high, most of all in the magnets Fe and FeSn, at 1.7 and 2.6 times the measured."}, "notes": ["BoltzTraP2 interpolated the bands from 468 irreducible k-points. The sums over the Fermi surface are at 300 K, without spin–orbit coupling, averaged over magnetic domains. The plasma frequency is Drude's, unscreened. All electrons are taken to have one mean free path λ, which isn't calculated. Correlations that make electrons heavier are left out.", "These are the figures of the magnetic order that is given, and can change much with that order."], "caution": "The crystal's structure or ground state is in some doubt; see the notes after the results.", "structure": {"cell": {"a": 3.491, "b": 4.995, "c": 20.549}, "sites": [["Sc", "2a", 0, 0, 0], ["Sc", "4j", 0.5, 0, 0.3742], ["Hf", "4i", 0, 0, 0.2483], ["In", "2c", 0.5, 0.5, 0], ["In", "4j", 0.5, 0, 0.128]], "relaxed_in": "r²SCAN", "starting_structure": "a calculated one from the Alexandria database"}, "values": {"plasma_frequency_eV": 2.48, "rms_fermi_velocity_1e5_m_per_s": 2.95, "resistivity_times_mean_free_path_1e-16_ohm_m2": 25.5, "lowest_plasma_frequency_eV": 1.24, "highest_plasma_frequency_eV": 3.19, "resistivity_times_mean_free_path_along_best_axis_1e-16_ohm_m2": 17.3, "resistivity_times_mean_free_path_along_worst_axis_1e-16_ohm_m2": 77.2}, "ground_state": {"method": "r²SCAN", "program": "dft", "energy_above_hull_meV_per_atom": 62, "magnetic_order": "antiferromagnetic"}, "notes_on_the_results": {"notes": ["The plasma frequency is 3.19 eV along a, 2.59 along b and 1.24 along c, with a root mean square of 2.48. On their own k-mesh, these sums have 0.61 states per eV and atom at the Fermi level.", "The resistivity times λ is 17.3 × 10⁻¹⁶ Ω m² along a, 21.4 along b and 77.2 along c, with a harmonic mean of 25.5.", "The remaining notes are on the crystal's structure and ground state.", "Only some starts reach its moments, and DFT often gives such a metal moments that the real one lacks, so this one's may not be real."]}, "run_times": {"this_property": ["r²SCAN single point with band energies, 5 runs (16 atoms, 400 k-points, spin-polarised): from 70 s (bands at 468 k-points) to 4.9 min (bands at 320 k-points) on 16 vCPUs, summing to 12 min.", "BoltzTraP2, band interpolation and Boltzmann transport, 3 runs (16 atoms): from 4 s (20 bands, 69 irreducible k-points) to 4 s (22 bands, 468 irreducible k-points) on 4 vCPUs (AMD EPYC), summing to 12 s.", "Together these used 3.2 vCPU-hours."]}}